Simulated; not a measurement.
{"formula": "Ca2Ir3ZnAl4", "space_group": "P-4m2", "property": "orbital make-up of the electronic states", "method": {"name": "r²SCAN, with Löwdin's projections of the states", "program": "our DFT code", "known_error": "In our tests on 61 crystals, our DFT code and VASP agreed within 0.05 eV on a centre and 1 point on a share nine times in ten, but another choice of orbitals often changes a share by 10 to 60% of itself, and typically moves a centre by 0.1 eV, or by 0.3 for an early metal's d and 0.7 for a metal's p."}, "notes": ["Our DFT code projects the states on free atoms' orbitals, made orthogonal by Löwdin's method, and our own script averages over energy, so counts and shares are approximate.", "A shell's centre is the mean energy of the middle 80% of its filled states, over all its element's atoms, and its marks are the means around their 10% and 90% points. Its count includes its share of the bonds, so a formally empty shell has one too.", "In our tests against measurement (in arXiv:1505.05245 and arXiv:2007.11150), r²SCAN put the d states of Zn and Cd 1.6 to 3.2 eV too high.", "Energies are from the Fermi level, and states are counted down to −12 eV, or −17 for Zn 3d and Al 3p. A shell may have gaps between its marks, so its centre is a mean and needn't be a level. Weight in a distant band can pull a mark far out, and the centre too.", "Densities of states are of both spins, and are converged to about 5%, except beside narrow peaks and in dips. Those at the Fermi level are averaged over about 0.1 eV, so beside a steep edge they take in its tail.", "The rest of the states lies in shells that aren't named, such as most elements' outer s, or in no orbital, as between the atoms. Most metals' empty p shells aren't projected on, so their neighbours' counts and shares take in part of that weight.", "The empty d shell of Ca is projected on for the shares, and not for the counts.", "The d shell of Ca is wide enough to take in part of the neighbours' states, so its weight at the Fermi level can be too high.", "These states are calculated without spin–orbit coupling, which would split Ir 5d."], "values": {"filled_shells": {"Ir 5d": {"electrons_per_atom": 8.4, "centre_eV": -2.7, "lower_mark_eV": -4.3, "upper_mark_eV": -1.4}, "Zn 3d": {"electrons_per_atom": 9.9, "centre_eV": -7.8, "lower_mark_eV": -8.0, "upper_mark_eV": -7.5}, "Al 3p": {"electrons_per_atom": 2.3, "centre_eV": -3.38, "lower_mark_eV": -6.8, "upper_mark_eV": -0.6}}, "states_at_the_fermi_level_per_eV_per_atom": 0.45, "mean_states_per_eV_per_atom_in_ranges_from_the_fermi_level": {"−1.5 to 0 eV": 0.4, "−0.3 to 0 eV": 0.45, "0 to 0.3 eV": 0.41, "0 to 1.5 eV": 0.46}, "shares_at_the_fermi_level_percent": {"Al 3p": 37, "Ir 5d": 29, "Ca 3d": 13, "the rest": 20}, "states_at_the_fermi_level_per_eV_per_atom_of_its_element": {"Ca 3d": 0.29, "Ir 5d": 0.43, "Zn 3d": 0.017, "Al 3p": 0.42}}, "structure": {"cell": {"a": 4.116, "c": 10.724}, "sites": [["Ca", "2g", 0, 0.5, 0.2559], ["Ir", "1a", 0, 0, 0], ["Ir", "2g", 0, 0.5, 0.6337], ["Zn", "1b", 0.5, 0.5, 0], ["Al", "1c", 0.5, 0.5, 0.5], ["Al", "1d", 0, 0, 0.5], ["Al", "2g", 0, 0.5, 0.8664]], "relaxed_in": "r²SCAN", "starting_structure": "a calculated one from the Alexandria database"}, "ground_state": {"method": "r²SCAN", "program": "our DFT code", "energy_above_hull_meV_per_atom": 96, "magnetic_order": "none"}, "notes_on_the_results": {"notes": ["Within 1.5 eV of the Fermi level the density of states, per eV and atom and averaged over about 0.1 eV, is highest (0.53) at +1.15 eV. Within 1.5 eV of the Fermi level it is lowest (0.29) at −1.05 eV."]}, "run_times": {"this_property": ["Our DFT code, r²SCAN single point with density of states, 2 runs (10 atoms, 324 k-points, 1,536-point k-mesh for the density of states): 12 to 29 s each on 16 vCPUs.", "Of these, the runs added for the analysis of the shells (methods run: r²SCAN) used 7.7 vCPU-minutes.", "Of these, the runs added for the analysis of the Fermi level (methods run: r²SCAN) used 3.2 vCPU-minutes.", "A calculation may also rest on runs that weren't added for it."]}}